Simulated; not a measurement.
{"material": "amorphous Ta₅₁Hf₄₉ oxide", "family": "optical oxide films and glasses", "design": {"base": "Ta", "second": "Hf", "second_percent": 49, "third": null, "third_percent": 0, "fourth": null, "fourth_percent": 0}, "nominal_atomic_percent": {"Hf": 15.05, "O": 69.28, "Ta": 15.67}, "method": "One cell of this glass, which learned potentials quenched from the melt and DFT then relaxed. One cell's values scatter about the glass's. Springs kept the hot anions from pairing. So fast a quench leaves more disorder than a real glass has, and the composition may really crystallise or unmix. VASP then calculated the cells in r²SCAN+rVV10 at one k-point, without spin. A cell counts as relaxed if no force is over 0.15 eV/Å. A learned potential proposes how the ions follow a strain or a field, and directions in which it slides are pinned. That can leave one cell's modulus a fifth too high. The moduli are Voigt's averages, an upper bound. Neighbours are counted within 1.32 times the cation's usual distance to its three nearest anions, and their means are over the cations. The mean bond length averages each kind of bond's median. The formation energy is from the elements' crystals and molecules, whose runs had their own cutoff and k-meshes, with no correction. The electrons' responses are plain r²SCAN's. The spectrum is of independent electrons on a finer mesh, with the empty bands raised by HSE06's shift. Tauc's line is fitted where α is 30,000 to 200,000 per cm, and no gap is given where it ends well below the cells' lowest transitions. The index is at 633 nm, from ε∞ in a finite field, with that spectrum's dispersion.", "check_against_measurements": {"summary": "Against measurements on dense films and bulk glasses of oxides and oxynitrides, this method's mean error, and its root-mean-square error in a change, were: density 1% low and 5% (45 cases); Young's modulus 18% low and 21% (29 cases); index 1% high and 3% (34 cases); dielectric constant κ 3% low and 37% (76 cases); Tauc gap 13% low and 23% (31 cases, and 1 with no value). Over amorphous materials of all sorts, they were 1% high and 2% for 50 bond lengths, and 1% high and 13% for 53 coordination numbers. No formation energy or thermal conductivity was compared.", "properties": {"density": {"bar": "met", "least_change_taken_as_resolved": "12%"}, "Young's modulus": {"bar": "missed, with an error in a change of 21% (23% among films), against a bar of 11% and 64% for predicting no change", "least_change_taken_as_resolved": "26%"}, "refractive index": {"bar": "missed, with an error in a change of 4.1% among films, against a bar of 3.5% and 19% for predicting no change", "least_change_taken_as_resolved": "7%"}, "dielectric constant κ": {"bar": "missed, with an error in a change of 37% (45% among films), against a bar of 15% and 90% for predicting no change", "least_change_taken_as_resolved": "57%"}, "Tauc gap": {"bar": "missed, with an error in a change of 23%, against a bar of 9% and 39% for predicting no change", "least_change_taken_as_resolved": "26%"}, "mean bond length": {"bar": "missed, with an error in a change of 2.7% among films, against a bar of 2% and 22% for predicting no change", "least_change_taken_as_resolved": "4%"}, "mean coordination number": {"bar": "missed, with an error in a change of 13% (15% among films), against a bar of 10% and 69% for predicting no change", "least_change_taken_as_resolved": "17%"}}}, "atoms_in_the_cell": {"Hf": 15, "O": 70, "Ta": 16}, "density_g_per_cm3": 8.542, "youngs_modulus_gpa": 111.398, "mean_coordination": 6.0, "mean_bond_length_angstrom": 2.031, "formation_energy_ev_per_atom": -3.316, "static_dielectric_constant": 20.281, "refractive_index": 2.119, "tauc_gap_ev": 4.775, "bulk_modulus_gpa": 85.096, "shear_modulus_gpa": 43.453, "electronic_dielectric_constant": 4.325, "hse06_gap_between_levels_at_gamma_ev": 4.678, "failures": [], "structure_from_the_learned_potential": {"cubic_cell_side_angstrom": 10.987, "positions_angstrom": {"Hf": [[6.819, 9.807, 6.482], [2.488, 5.705, 5.352], [10.952, 5.003, 3.665], [4.05, 0.802, 7.165], [6.375, 1.387, 4.568], [6.938, 7.853, 10.729], [6.492, 7.719, 3.458], [10.372, 5.608, 7.556], [1.851, 2.194, 3.271], [9.586, 1.585, 4.755], [0.879, 3.075, 0.28], [4.996, 4.566, 2.626], [4.995, 3.797, 5.944], [8.183, 2.158, 7.638], [7.913, 4.091, 3.19]], "O": [[5.898, 4.199, 10.04], [5.636, 0.874, 2.725], [8.534, 3.762, 8.798], [3.106, 9.419, 8.788], [2.762, 8.096, 1.421], [1.406, 10.018, 10.64], [0.535, 3.993, 7.916], [6.988, 9.879, 10.516], [4.013, 10.414, 0.795], [3.027, 3.599, 10.159], [5.999, 3.427, 4.097], [4.617, 8.282, 3.808], [0.413, 5.416, 5.702], [0.261, 7.237, 0.952], [4.192, 5.168, 4.443], [8.011, 2.038, 3.536], [6.854, 1.924, 9.371], [5.055, 1.853, 0.249], [6.98, 7.901, 5.525], [0.515, 3.383, 2.293], [2.002, 1.613, 7.262], [8.22, 2.001, 0.443], [10.252, 6.138, 9.477], [3.751, 2.945, 2.646], [2.362, 7.321, 9.943], [7.08, 6.877, 8.972], [2.071, 8.796, 4.073], [2.117, 1.674, 1.234], [8.023, 5.574, 0.014], [1.811, 6.04, 3.317], [6.72, 5.741, 3.531], [10.133, 9.537, 5.571], [6.865, 2.752, 6.29], [4.83, 8.125, 10.225], [1.675, 3.776, 4.523], [9.443, 5.298, 2.326], [10.353, 8.892, 9.412], [8.948, 7.887, 0.417], [0.594, 1.64, 9.848], [5.649, 10.386, 4.874], [7.981, 0.474, 5.75], [4.03, 5.516, 1.07], [9.629, 3.694, 4.398], [0.677, 1.619, 4.85], [10.009, 2.296, 6.679], [8.602, 5.8, 6.72], [8.131, 8.934, 3.323], [1.222, 5.056, 0.12], [8.322, 8.868, 7.519], [3.05, 0.329, 3.333], [6.251, 7.569, 1.519], [3.427, 0.98, 9.21], [5.805, 0.047, 7.604], [10.986, 7.507, 7.246], [6.719, 3.901, 1.584], [2.904, 4.141, 6.545], [4.013, 5.851, 8.908], [2.893, 7.159, 6.681], [9.929, 0.147, 3.439], [4.45, 1.796, 5.433], [8.826, 0.439, 8.647], [9.477, 10.65, 0.341], [0.19, 9.392, 2.169], [9.914, 3.892, 0.086], [10.635, 7.385, 3.676], [0.579, 10.503, 7.793], [5.43, 8.253, 7.446], [3.286, 10.193, 6.142], [4.706, 2.745, 7.782], [5.794, 5.438, 6.772]], "Ta": [[1.337, 7.78, 2.652], [3.259, 9.002, 10.812], [7.032, 6.744, 7.123], [3.69, 9.832, 4.393], [3.815, 7.668, 8.215], [9.923, 5.858, 0.278], [4.154, 1.109, 1.69], [7.756, 3.668, 10.56], [2.992, 5.586, 10.534], [7.995, 0.444, 10.313], [10.221, 9.13, 7.489], [9.877, 9.294, 3.735], [1.612, 0.292, 9.15], [4.725, 2.828, 9.649], [1.114, 2.996, 6.43], [10.466, 9.072, 0.25]]}}, "structure_relaxed_by_dft": {"cubic_cell_side_angstrom": 10.917, "positions_angstrom": {"Hf": [[6.831, 9.754, 6.474], [2.467, 5.682, 5.334], [10.884, 4.955, 3.655], [4.057, 0.79, 7.148], [6.342, 1.369, 4.532], [6.917, 7.686, 10.684], [6.46, 7.676, 3.432], [10.189, 5.385, 7.592], [1.838, 2.18, 3.241], [9.541, 1.581, 4.737], [0.836, 3.052, 0.249], [4.971, 4.596, 2.592], [4.972, 3.782, 5.879], [8.121, 2.142, 7.588], [7.854, 4.049, 3.174]], "O": [[5.853, 4.217, 9.956], [5.609, 0.849, 2.696], [8.535, 3.817, 8.679], [3.13, 9.414, 8.723], [2.789, 8.047, 1.421], [1.407, 9.953, 10.568], [0.594, 3.918, 7.993], [6.963, 9.752, 10.496], [4.034, 10.368, 0.78], [2.923, 3.602, 10.091], [5.946, 3.391, 4.029], [4.585, 8.24, 3.768], [0.411, 5.213, 5.751], [0.299, 7.228, 0.951], [4.162, 5.159, 4.411], [7.968, 2.005, 3.504], [6.857, 1.988, 9.3], [5.047, 1.887, 0.22], [6.965, 7.884, 5.455], [0.491, 3.362, 2.273], [1.99, 1.574, 7.25], [8.107, 1.979, 0.472], [10.161, 6.109, 9.43], [3.733, 2.952, 2.607], [2.303, 7.33, 9.842], [7.031, 6.777, 8.896], [2.047, 8.772, 4.093], [2.102, 1.666, 1.203], [7.957, 5.584, 0.008], [1.788, 6.016, 3.337], [6.697, 5.7, 3.564], [9.98, 9.458, 5.537], [6.83, 2.758, 6.219], [4.81, 8.035, 10.142], [1.718, 3.753, 4.475], [9.392, 5.278, 2.31], [10.277, 8.82, 9.349], [8.92, 7.835, 0.451], [0.53, 1.592, 9.777], [5.647, 10.314, 4.872], [7.962, 0.505, 5.755], [3.936, 5.478, 1.055], [9.553, 3.666, 4.365], [0.696, 1.62, 4.857], [9.957, 2.368, 6.646], [8.517, 5.711, 6.564], [8.048, 8.927, 3.194], [1.121, 5.051, 0.145], [8.263, 8.699, 7.497], [3.029, 0.346, 3.298], [6.158, 7.349, 1.513], [3.423, 1.013, 9.184], [5.831, 0.085, 7.603], [10.871, 7.306, 7.194], [6.687, 3.929, 1.539], [2.896, 4.119, 6.524], [3.932, 5.804, 8.837], [2.882, 7.164, 6.612], [9.906, 0.168, 3.402], [4.419, 1.771, 5.394], [8.731, 0.392, 8.576], [9.435, 10.61, 0.334], [0.227, 9.357, 2.17], [9.79, 3.852, 0.083], [10.556, 7.349, 3.661], [0.599, 10.345, 7.71], [5.427, 8.235, 7.386], [3.286, 10.123, 6.128], [4.694, 2.741, 7.714], [5.709, 5.432, 6.723]], "Ta": [[1.36, 7.758, 2.647], [3.268, 8.97, 10.738], [7.004, 6.702, 7.046], [3.682, 9.794, 4.371], [3.811, 7.636, 8.156], [9.861, 5.858, 0.319], [4.135, 1.147, 1.661], [7.711, 3.646, 10.484], [2.889, 5.595, 10.459], [7.917, 0.411, 10.262], [10.17, 8.954, 7.429], [9.791, 9.241, 3.689], [1.603, 0.305, 9.03], [4.643, 2.874, 9.576], [1.133, 3.013, 6.41], [10.454, 9.046, 0.244]]}}, "run_times": ["melt and quench on the learned potential PET-MAD-S 1.6 (with VASP's single points, to correct its pressure), 4 runs (101 atoms): 5,577 to 7,570 s each on 4 vCPUs (AMD EPYC, Intel Xeon).", "r²SCAN+rVV10 relaxation in VASP, 6 runs (101 to 104 atoms): 450 to 1,852 s each on 16 vCPUs (AMD EPYC, Intel Xeon).", "r²SCAN response to a field in VASP, 4 runs (101 to 104 atoms): 1,215 to 2,492 s each on 16 vCPUs (AMD EPYC, Intel Xeon).", "r²SCAN+rVV10 force constants in VASP, 4 runs (101 to 104 atoms): 566 to 776 s each on 16 vCPUs (AMD EPYC).", "r²SCAN+rVV10 elastic constants in VASP, 6 runs (101 to 104 atoms): 996 to 1,447 s each on 16 vCPUs (AMD EPYC, Intel Xeon).", "HSE06 levels in VASP, 4 runs (101 to 104 atoms): 180 to 240 s each on 16 vCPUs (Intel Xeon).", "r²SCAN optical spectrum in VASP, 4 runs (101 to 104 atoms): 741 to 923 s each on 16 vCPUs (AMD EPYC, Intel Xeon).", "melt and quench on the learned potential PET-MAD-S 1.6, 2 runs (104 atoms): 3,476 to 3,808 s each on 4 vCPUs (Intel Xeon)."]}